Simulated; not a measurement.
{"formula": "OsSb2", "space_group": "Pnnm", "property": "relaxed structure and ground state", "method": {"name": "r²SCANh", "program": "dft", "in_general": "The crystal is relaxed with density functional theory in a plane-wave PAW code, using r²SCANh, a hybrid of r²SCAN with a tenth of exact exchange, with spin. DFT starts from a learned potential's guess (PET-MAD or PET-OMat) where that lies near the starting structure, and from the starting structure too where the guess goes far. A few collinear magnetic orders are tried wherever a moment survives, and the relaxation keeps the starting symmetry unless such an order lowers it. All this is at 0 K, for perfectly ordered crystals, without zero-point energy, spin–orbit coupling, a Hubbard U or long-range dispersion forces. Here r²SCAN relaxes each crystal first and searches its magnetic orders. r²SCANh then relaxes it again on a coarser k-mesh, and its energy is corrected to the usual mesh by the change that r²SCAN shows between the two. That leaves an error of about 2 meV per atom in an insulator, and up to 20 in a metal. Where both functionals give a crystal no moments and a gap of over 0.15 eV, and r²SCAN shows that the coarser mesh displaces its structure, that is corrected in the same way."}, "structure": {"cell": {"a": 5.947, "b": 6.701, "c": 3.227}, "sites": [["Os", "2a", 0, 0, 0], ["Sb", "4g", 0.1817, 0.3592, 0]], "relaxed_in": "r²SCANh", "starting_structure": "a measured one from the Crystallography Open Database", "before_relaxation": {"space_group": "Pnnm", "cell": {"a": 5.938, "b": 6.696, "c": 3.204}, "sites": [["Os", "2a", 0, 0, 0], ["Sb", "4g", 0.1804, 0.3589, 0]]}}, "values": {"volume_Å3_per_atom": 21.43, "density_g_per_cm3": 11.2, "formation_energy_eV_per_atom": -0.129, "band_gap_eV": 0.92, "least_direct_gap_eV": 1.48, "magnetic_order": "none"}, "measured": ["Measured at 298 K: a = 5.938 Å, b = 6.696 Å and c = 3.204 Å (Bugaris et al., Inorganic Chemistry, 2014; COD 4340967). The relaxed volume is 0.9% larger. In the measured cell, the relaxed fractional coordinates put every atom within 0.01 Å of its measured place."], "notes_on_the_results": {"notes": ["Relaxed OsSb₂: space group Pnnm, 6 atoms in the primitive cell, 21.43 Å³ per atom, 11.20 g/cm³", "Neighbours: Os has 6 Sb (2 at 2.64 and 4 at 2.66 Å) and 2 Os at 3.23 Å. Sb has 3 Os (1 at 2.64 and 2 at 2.66 Å) and 3 Sb (1 at 2.87 and 2 at 3.23 Å).", "Formation energy: −0.129 eV per atom, from hcp Os (space group P6_3/mmc) and rhombohedral Sb (space group R-3m).", "Magnetism: no moments. No lower state with moments came from a search in r²SCAN, or from a start with high spins in r²SCANh.", "r²SCAN had relaxed the crystal to 21.68 Å³ per atom.", "Band gap (r²SCANh): 0.92 eV, indirect, from the zone-boundary point k = (0.5, 0.5, 0.5) to a point near k = (0, 0, 0.25). The least direct gap is 1.48 eV, at a point near k = (0, 0.23, 0.25). On this structure r²SCAN's gap is 0.50 eV, and its least direct gap is 0.96 eV. Here k is in the reciprocal axes of the conventional cell."]}, "run_times": {"this_calculation": ["r²SCAN single point, 5 runs (6 atoms): from 6 s (72 k-points) to 13 s (384 k-points) on 4 vCPUs (Intel Xeon), summing to 48 s.", "r²SCAN relaxation (6 atoms, 144 k-points, 8 steps): 9 s on 4 vCPUs (Intel Xeon).", "r²SCANh single point, 3 runs (6 atoms): from 7 s (108 k-points) to 18 s (72 k-points, spin-polarised) on 16 vCPUs (AMD EPYC), summing to 36 s.", "r²SCANh single point (6 atoms, 72 k-points, spin-polarised): 2.9 min on 16 vCPUs (Intel Xeon).", "r²SCANh relaxation (6 atoms, 72 k-points, 6 steps): 78 s on 16 vCPUs (Intel Xeon).", "r²SCAN single point with band energies, 3 runs (6 atoms, 168 k-points): from 7 s (bands at 10 k-points) to 16 s (bands at 166 k-points) on 4 vCPUs (Intel Xeon), summing to 31 s.", "r²SCANh single point with band energies (6 atoms, 108 k-points, bands at 8 k-points): 42 s on 16 vCPUs (Intel Xeon).", "Together these used 93 vCPU-minutes."]}}